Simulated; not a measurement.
{"material": "amorphous Ta₀.₆Ti₀.₄O₁.₆₇N₀.₄₂ on GaN", "family": "amorphous insulators on GaN and silicon carbide", "design": {"channel": "GaN", "host": "Ta", "guest": "Ti", "share": 0.4, "nitrogen": 0.2}, "what": "one periodic stack of amorphous Ta₀.₆Ti₀.₄O₁.₆₇N₀.₄₂ and GaN(0001), with two interfaces", "formula": "Ga120Ta21Ti14H18N137O64", "method": "Quenched from the melt with the learned potential PET-MAD, and partly relaxed in r²SCAN with the channel's inner planes held. The barriers use this stack's line-up, HSE06 edges for the channel, and dielectric-dependent PBE0 edges for the vibrating glass. The channel is two mirrored halves, whose backs are capped with hydrogen and face each other across a gap.", "check_against_measurements": {"summary": "Barriers for holes were compared with 18 photoemission values from three groups, mostly of simple oxides on GaN. A change of insulator within one group's values was 0.63 eV off, against 1.03 eV for predicting no change, but among the metal oxides alone it was hardly better than predicting no change. Barriers for electrons failed the same check (1.6 eV off, no better than no change), and oxynitrides, the interface's own dipole and the other properties are unchecked.", "properties": {"barrier for holes": {"bar": "missed, with an error in a change of 0.63 eV, where 0.5 was allowed and predicting no change gives 1.03", "least_change_taken_as_resolved": "0.65 eV"}}, "failed": {"barrier for electrons": "an error in a change of 1.63 eV, against a bar of 0.50 and 1.60 for predicting no change"}}, "known_limit": "Against 12 measured cases on GaN and SiC, ten of this method's conduction edges were within about 0.8 eV, as often high as low. MgO's was about 3 eV too low, and that of an oxide of Al and Ti 1.5 eV too high. So a change in the barrier for electrons between insulators was no better than predicting none.", "caveats": ["By our own rule, a cell is partly crystallised if its cations' strongest Bragg peak is over half a perfect crystal's. Glassy ones have 0.15 to 0.4 of it, and some lie between.", "The hybrid's gaps of these glasses can miss those of real films by about 2 eV either way. Silica's is 9.9 eV against a measured 8.9 (Afanas'ev and Stesmans, 2000), and MgO's barriers on GaN are 2.3 eV for holes and 0.1 for electrons, against a measured 1.2 and 2.8 (Supardan and colleagues, 2019)."], "against_photoemission": "This very pair wasn't compared. In the check's Ta₂O₅ on GaN, the insulator's conduction edge over the channel's valence edge is 0.78 eV above one group's measured value, and the barrier for holes is 0.44 eV above one group's measured value. Nitrogen moves the valence edge, and this design may miss by another amount.", "quench_ps": 13.8, "partly_crystallised": false, "strongest_bragg_peak_of_the_cations": 0.228, "barriers_ev": {"electrons": 1.002, "holes": -0.053}, "r2scan_gap_at_one_k_point_ev": 1.925, "largest_force_left_ev_angstrom": 0.081, "structure_from_learned_potential": {"lattice_angstrom": [[9.567, 5.524, 0.0], [-9.567, 5.524, 0.0], [0.0, 0.0, 45.796]], "sites_fractional": [["Ga", 0.9956, 0.4993, 0.609], ["Ga", 0.1608, 0.8338, 0.6107], ["Ga", 0.996, 0.9999, 0.6162], ["Ga", 0.1758, 0.3456, 0.618], ["Ga", 0.3289, 0.6728, 0.611], ["Ga", 0.3328, 0.1682, 0.6065], ["Ga", 0.5004, 0.503, 0.6139], ["Ga", 0.6661, 0.8329, 0.6102], ["Ga", 0.504, 0.0008, 0.6108], ["Ga", 0.6679, 0.3328, 0.6118], ["Ga", 0.8326, 0.6694, 0.6126], ["Ga", 0.8308, 0.1645, 0.6138], ["N", 0.1618, 0.6684, 0.5964], ["N", 0.3336, 0.0008, 0.5991], ["N", 0.1654, 0.1711, 0.6016], ["N", 0.3348, 0.5058, 0.5994], ["N", 0.4994, 0.8337, 0.5967], ["N", 0.5004, 0.3345, 0.5988], ["N", 0.6652, 0.6649, 0.5984], ["N", 0.8344, 0.0015, 0.5989], ["N", 0.6697, 0.1682, 0.5974], ["N", 0.8287, 0.5015, 0.598], ["N", 0.9971, 0.8386, 0.5979], ["N", 0.0026, 0.3312, 0.6008], ["Ga", 0.1666, 0.667, 0.5547], ["Ga", 0.3335, 0.9988, 0.5552], ["Ga", 0.1639, 0.1672, 0.5566], ["Ga", 0.3333, 0.5003, 0.5567], ["Ga", 0.4999, 0.8329, 0.555], ["Ga", 0.5017, 0.3352, 0.5554], ["Ga", 0.6665, 0.6661, 0.5559], ["Ga", 0.8339, 0.0005, 0.5563], ["Ga", 0.6679, 0.1669, 0.5555], ["Ga", 0.8325, 0.5008, 0.5555], ["Ga", 0.9989, 0.8342, 0.5559], ["Ga", 0.0007, 0.332, 0.5569], ["N", 0.0, 0.5, 0.542], ["N", 0.1667, 0.8333, 0.542], ["N", 0.0, 0.0, 0.542], ["N", 0.1667, 0.3333, 0.542], ["N", 0.3333, 0.6667, 0.542], ["N", 0.3333, 0.1667, 0.542], ["N", 0.5, 0.5, 0.542], ["N", 0.6667, 0.8333, 0.542], ["N", 0.5, 0.0, 0.542], ["N", 0.6667, 0.3333, 0.542], ["N", 0.8333, 0.6667, 0.542], ["N", 0.8333, 0.1667, 0.542], ["Ga", 0.0, 0.5, 0.4992], ["Ga", 0.1667, 0.8333, 0.4992], ["Ga", 0.0, 0.0, 0.4992], ["Ga", 0.1667, 0.3333, 0.4992], ["Ga", 0.3333, 0.6667, 0.4992], ["Ga", 0.3333, 0.1667, 0.4992], ["Ga", 0.5, 0.5, 0.4992], ["Ga", 0.6667, 0.8333, 0.4992], ["Ga", 0.5, 0.0, 0.4992], ["Ga", 0.6667, 0.3333, 0.4992], ["Ga", 0.8333, 0.6667, 0.4992], ["Ga", 0.8333, 0.1667, 0.4992], ["N", 0.1667, 0.6667, 0.4853], ["N", 0.3333, 1.0, 0.4853], ["N", 0.1667, 0.1667, 0.4853], ["N", 0.3333, 0.5, 0.4853], ["N", 0.5, 0.8333, 0.4853], ["N", 0.5, 0.3333, 0.4853], ["N", 0.6667, 0.6667, 0.4853], ["N", 0.8333, 1.0, 0.4853], ["N", 0.6667, 0.1667, 0.4853], ["N", 0.8333, 0.5, 0.4853], ["N", 0.0, 0.8333, 0.4853], ["N", 1.0, 0.3333, 0.4853], ["Ga", 0.1667, 0.6667, 0.4425], ["Ga", 0.3333, 1.0, 0.4425], ["Ga", 0.1667, 0.1667, 0.4425], ["Ga", 0.3333, 0.5, 0.4425], ["Ga", 0.5, 0.8333, 0.4425], ["Ga", 0.5, 0.3333, 0.4425], ["Ga", 0.6667, 0.6667, 0.4425], ["Ga", 0.8333, 1.0, 0.4425], ["Ga", 0.6667, 0.1667, 0.4425], ["Ga", 0.8333, 0.5, 0.4425], ["Ga", 0.0, 0.8333, 0.4425], ["Ga", 1.0, 0.3333, 0.4425], ["N", 0.0, 0.5, 0.4286], ["N", 0.1667, 0.8333, 0.4286], ["N", 0.0, 0.0, 0.4286], ["N", 0.1667, 0.3333, 0.4286], ["N", 0.3333, 0.6667, 0.4286], ["N", 0.3333, 0.1667, 0.4286], ["N", 0.5, 0.5, 0.4286], ["N", 0.6667, 0.8333, 0.4286], ["N", 0.5, 0.0, 0.4286], ["N", 0.6667, 0.3333, 0.4286], ["N", 0.8333, 0.6667, 0.4286], ["N", 0.8333, 0.1667, 0.4286], ["Ga", 0.0, 0.5, 0.3858], ["Ga", 0.1667, 0.8333, 0.3858], ["Ga", 0.0, 0.0, 0.3858], ["Ga", 0.1667, 0.3333, 0.3858], ["Ga", 0.3333, 0.6667, 0.3858], ["Ga", 0.3333, 0.1667, 0.3858], ["Ga", 0.5, 0.5, 0.3858], ["Ga", 0.6667, 0.8333, 0.3858], ["Ga", 0.5, 0.0, 0.3858], ["Ga", 0.6667, 0.3333, 0.3858], ["Ga", 0.8333, 0.6667, 0.3858], ["Ga", 0.8333, 0.1667, 0.3858], ["N", 0.1667, 0.6667, 0.3718], ["N", 0.3333, 1.0, 0.3718], ["N", 0.1667, 0.1667, 0.3718], ["N", 0.3333, 0.5, 0.3718], ["N", 0.5, 0.8333, 0.3718], ["N", 0.5, 0.3333, 0.3718], ["N", 0.6667, 0.6667, 0.3718], ["N", 0.8333, 1.0, 0.3718], ["N", 0.6667, 0.1667, 0.3718], ["N", 0.8333, 0.5, 0.3718], ["N", 0.0, 0.8333, 0.3718], ["N", 1.0, 0.3333, 0.3718], ["H", 0.3333, 1.0, 0.3496], ["H", 0.1667, 0.1667, 0.3496], ["H", 0.3333, 0.5, 0.3496], ["H", 0.5, 0.8333, 0.3496], ["H", 0.6667, 0.6667, 0.3496], ["H", 0.6667, 0.1667, 0.3496], ["H", 0.8333, 0.5, 0.3496], ["H", 0.0, 0.8333, 0.3496], ["H", 1.0, 0.3333, 0.3496], ["Ga", 0.9984, 0.4994, 0.0028], ["Ga", 0.1692, 0.8383, 0.0037], ["Ga", 0.9981, 0.9985, 0.0015], ["Ga", 0.1618, 0.331, 0.001], ["Ga", 0.3319, 0.6669, 0.0004], ["Ga", 0.3299, 0.1697, 0.9991], ["Ga", 0.4989, 0.5018, 0.9986], ["Ga", 0.666, 0.835, 0.9985], ["Ga", 0.4991, 0.0002, 0.9977], ["Ga", 0.6623, 0.3331, 0.9992], ["Ga", 0.8395, 0.6653, 0.9981], ["Ga", 0.8298, 0.1676, 0.0004], ["N", 0.1669, 0.668, 0.015], ["N", 0.339, 0.0085, 0.0144], ["N", 0.1637, 0.166, 0.015], ["N", 0.3309, 0.4992, 0.0132], ["N", 0.5003, 0.8338, 0.0136], ["N", 0.4973, 0.3362, 0.013], ["N", 0.671, 0.669, 0.0116], ["N", 0.8302, 0.9992, 0.0135], ["N", 0.662, 0.167, 0.0135], ["N", 0.8285, 0.4968, 0.0143], ["N", 0.9987, 0.8324, 0.0145], ["N", 0.9968, 0.3312, 0.0153], ["Ga", 0.1672, 0.6666, 0.0574], ["Ga", 0.3358, 0.0026, 0.0567], ["Ga", 0.1668, 0.1666, 0.057], ["Ga", 0.3332, 0.4998, 0.0564], ["Ga", 0.5006, 0.8341, 0.0563], ["Ga", 0.4996, 0.3337, 0.0561], ["Ga", 0.6678, 0.6673, 0.0556], ["Ga", 0.8326, 0.9997, 0.0565], ["Ga", 0.6656, 0.1667, 0.0562], ["Ga", 0.832, 0.4994, 0.0567], ["Ga", 0.9991, 0.8327, 0.0571], ["Ga", 0.9996, 0.3325, 0.0573], ["N", 0.0, 0.5, 0.0707], ["N", 0.1667, 0.8333, 0.0707], ["N", 0.0, 0.0, 0.0707], ["N", 0.1667, 0.3333, 0.0707], ["N", 0.3333, 0.6667, 0.0707], ["N", 0.3333, 0.1667, 0.0707], ["N", 0.5, 0.5, 0.0707], ["N", 0.6667, 0.8333, 0.0707], ["N", 0.5, 0.0, 0.0707], ["N", 0.6667, 0.3333, 0.0707], ["N", 0.8333, 0.6667, 0.0707], ["N", 0.8333, 0.1667, 0.0707], ["Ga", 0.0, 0.5, 0.1134], ["Ga", 0.1667, 0.8333, 0.1134], ["Ga", 0.0, 0.0, 0.1134], ["Ga", 0.1667, 0.3333, 0.1134], ["Ga", 0.3333, 0.6667, 0.1134], ["Ga", 0.3333, 0.1667, 0.1134], ["Ga", 0.5, 0.5, 0.1134], ["Ga", 0.6667, 0.8333, 0.1134], ["Ga", 0.5, 0.0, 0.1134], ["Ga", 0.6667, 0.3333, 0.1134], ["Ga", 0.8333, 0.6667, 0.1134], ["Ga", 0.8333, 0.1667, 0.1134], ["N", 0.1667, 0.6667, 0.1274], ["N", 0.3333, 1.0, 0.1274], ["N", 0.1667, 0.1667, 0.1274], ["N", 0.3333, 0.5, 0.1274], ["N", 0.5, 0.8333, 0.1274], ["N", 0.5, 0.3333, 0.1274], ["N", 0.6667, 0.6667, 0.1274], ["N", 0.8333, 1.0, 0.1274], ["N", 0.6667, 0.1667, 0.1274], ["N", 0.8333, 0.5, 0.1274], ["N", 0.0, 0.8333, 0.1274], ["N", 1.0, 0.3333, 0.1274], ["Ga", 0.1667, 0.6667, 0.1701], ["Ga", 0.3333, 1.0, 0.1701], ["Ga", 0.1667, 0.1667, 0.1701], ["Ga", 0.3333, 0.5, 0.1701], ["Ga", 0.5, 0.8333, 0.1701], ["Ga", 0.5, 0.3333, 0.1701], ["Ga", 0.6667, 0.6667, 0.1701], ["Ga", 0.8333, 1.0, 0.1701], ["Ga", 0.6667, 0.1667, 0.1701], ["Ga", 0.8333, 0.5, 0.1701], ["Ga", 0.0, 0.8333, 0.1701], ["Ga", 1.0, 0.3333, 0.1701], ["N", 0.0, 0.5, 0.1841], ["N", 0.1667, 0.8333, 0.1841], ["N", 0.0, 0.0, 0.1841], ["N", 0.1667, 0.3333, 0.1841], ["N", 0.3333, 0.6667, 0.1841], ["N", 0.3333, 0.1667, 0.1841], ["N", 0.5, 0.5, 0.1841], ["N", 0.6667, 0.8333, 0.1841], ["N", 0.5, 0.0, 0.1841], ["N", 0.6667, 0.3333, 0.1841], ["N", 0.8333, 0.6667, 0.1841], ["N", 0.8333, 0.1667, 0.1841], ["Ga", 0.0, 0.5, 0.2268], ["Ga", 0.1667, 0.8333, 0.2268], ["Ga", 0.0, 0.0, 0.2268], ["Ga", 0.1667, 0.3333, 0.2268], ["Ga", 0.3333, 0.6667, 0.2268], ["Ga", 0.3333, 0.1667, 0.2268], ["Ga", 0.5, 0.5, 0.2268], ["Ga", 0.6667, 0.8333, 0.2268], ["Ga", 0.5, 0.0, 0.2268], ["Ga", 0.6667, 0.3333, 0.2268], ["Ga", 0.8333, 0.6667, 0.2268], ["Ga", 0.8333, 0.1667, 0.2268], ["N", 0.1667, 0.6667, 0.2408], ["N", 0.3333, 1.0, 0.2408], ["N", 0.1667, 0.1667, 0.2408], ["N", 0.3333, 0.5, 0.2408], ["N", 0.5, 0.8333, 0.2408], ["N", 0.5, 0.3333, 0.2408], ["N", 0.6667, 0.6667, 0.2408], ["N", 0.8333, 1.0, 0.2408], ["N", 0.6667, 0.1667, 0.2408], ["N", 0.8333, 0.5, 0.2408], ["N", 0.0, 0.8333, 0.2408], ["N", 1.0, 0.3333, 0.2408], ["H", 0.3333, 1.0, 0.2631], ["H", 0.1667, 0.1667, 0.2631], ["H", 0.3333, 0.5, 0.2631], ["H", 0.5, 0.8333, 0.2631], ["H", 0.6667, 0.6667, 0.2631], ["H", 0.6667, 0.1667, 0.2631], ["H", 0.8333, 0.5, 0.2631], ["H", 0.0, 0.8333, 0.2631], ["H", 1.0, 0.3333, 0.2631], ["Ta", 0.4972, 0.8122, 0.6708], ["O", 0.4398, 0.6465, 0.6915], ["O", 0.7143, 0.7851, 0.8527], ["O", 0.6794, 0.8193, 0.7587], ["Ta", 0.0412, 0.194, 0.8746], ["O", 0.065, 0.7388, 0.6987], ["O", 0.8417, 0.6116, 0.8156], ["Ta", 0.6725, 0.0209, 0.9354], ["Ta", 0.6618, 0.4389, 0.8133], ["O", 0.5987, 0.5027, 0.7828], ["O", 0.0433, 0.5666, 0.8137], ["O", 0.7629, 0.2524, 0.7081], ["O", 0.6441, 0.819, 0.6503], ["O", 0.1326, 0.546, 0.7008], ["O", 0.9178, 0.0642, 0.8459], ["N", 0.2545, 0.3271, 0.8958], ["Ti", 0.8964, 0.072, 0.6814], ["O", 0.2817, 0.562, 0.8508], ["O", 0.4572, 0.0531, 0.7924], ["O", 0.3452, 0.6867, 0.9594], ["O", 0.6347, 0.3361, 0.9585], ["O", 0.6759, 0.3011, 0.6508], ["O", 0.4792, 0.1244, 0.6904], ["N", 0.1073, 0.7246, 0.7612], ["O", 0.2309, 0.133, 0.7943], ["O", 0.1829, 0.1802, 0.8472], ["Ta", 0.7555, 0.6656, 0.8765], ["O", 0.3686, 0.9223, 0.9019], ["Ti", 0.3456, 0.096, 0.8164], ["O", 0.1806, 0.7455, 0.8575], ["O", 0.6531, 0.507, 0.8533], ["O", 0.998, 0.519, 0.6486], ["O", 0.1247, 0.3016, 0.9607], ["Ti", 0.9747, 0.8267, 0.6736], ["Ta", 0.7603, 0.3103, 0.7481], ["O", 0.4843, 0.2736, 0.8237], ["Ta", 0.1358, 0.6585, 0.67], ["O", 0.9559, 0.7814, 0.8766], ["Ti", 0.8623, 0.8966, 0.748], ["O", 0.6555, 0.6798, 0.9078], ["O", 0.887, 0.6527, 0.9597], ["Ta", 0.3132, 0.8215, 0.9398], ["N", 0.3159, 0.7228, 0.6505], ["Ta", 0.6726, 0.9329, 0.851], ["N", 0.0791, 0.2959, 0.8038], ["N", 0.8125, 0.1619, 0.9591], ["O", 0.2975, 0.1887, 0.9599], ["Ta", 0.0148, 0.7448, 0.8003], ["O", 0.4279, 0.8404, 0.7525], ["O", 0.5628, 0.9459, 0.7018], ["Ta", 0.3813, 0.4481, 0.6853], ["Ta", 0.4025, 0.1692, 0.72], ["Ta", 0.2962, 0.7164, 0.8303], ["N", 0.9781, 0.1652, 0.9147], ["Ta", 0.3098, 0.1917, 0.8798], ["O", 0.4996, 0.4776, 0.6532], ["Ti", 0.9776, 0.3095, 0.9383], ["O", 0.4987, 0.5326, 0.9586], ["O", 0.2307, 0.3902, 0.6568], ["N", 0.3211, 0.036, 0.8571], ["N", 0.5019, 0.9759, 0.9554], ["O", 0.6238, 0.1178, 0.8482], ["Ta", 0.0576, 0.1139, 0.8091], ["O", 0.5343, 0.999, 0.6499], ["Ta", 0.667, 0.3387, 0.9193], ["Ti", 0.2928, 0.8739, 0.7659], ["O", 0.282, 0.6122, 0.7927], ["Ti", 0.6308, 0.4838, 0.7429], ["O", 0.2167, 0.8678, 0.965], ["O", 0.7769, 0.532, 0.9062], ["O", 0.9639, 0.0403, 0.772], ["O", 0.7186, 0.0154, 0.8117], ["N", 0.4799, 0.8362, 0.8409], ["Ti", 0.501, 0.0831, 0.8784], ["O", 0.1153, 0.4806, 0.9169], ["N", 0.8152, 0.514, 0.7376], ["O", 0.2367, 0.8478, 0.8063], ["O", 0.6712, 0.9565, 0.8934], ["O", 0.6408, 0.1517, 0.9106], ["N", 0.1714, 0.0453, 0.9041], ["O", 0.0057, 0.4894, 0.9631], ["O", 0.8019, 0.9839, 0.7168], ["Ti", 0.9654, 0.6965, 0.7348], ["O", 0.9886, 0.3928, 0.7533], ["Ti", 0.5314, 0.6715, 0.9355], ["O", 0.0076, 0.9977, 0.9611], ["Ta", 0.2432, 0.4939, 0.8901], ["O", 0.5469, 0.5008, 0.7122], ["N", 0.7367, 0.3277, 0.7942], ["Ti", 0.9553, 0.5784, 0.9347], ["O", 0.8121, 0.1397, 0.6552], ["O", 0.1301, 0.8267, 0.6505], ["N", 0.9816, 0.9927, 0.658], ["O", 0.9047, 0.769, 0.7674], ["O", 0.0236, 0.2281, 0.6978], ["Ta", 0.0954, 0.4646, 0.7903], ["Ta", 0.6199, 0.9379, 0.7415], ["O", 0.8574, 0.3754, 0.9199], ["Ti", 0.646, 0.1288, 0.8037], ["N", 0.5656, 0.2884, 0.7424], ["Ta", 0.1342, 0.1421, 0.9385], ["O", 0.0519, 0.3569, 0.8664], ["O", 0.2855, 0.0008, 0.7402], ["O", 0.9167, 0.8288, 0.7141], ["N", 0.5033, 0.255, 0.8915], ["O", 0.4015, 0.6519, 0.907], ["N", 0.1187, 0.7307, 0.9171], ["N", 0.6881, 0.1099, 0.7604], ["O", 0.0304, 0.9041, 0.8163], ["Ta", 0.1532, 0.8559, 0.8855], ["O", 0.3213, 0.252, 0.6982], ["Ti", 0.0939, 0.3865, 0.7193], ["Ti", 0.6555, 0.1676, 0.6741], ["O", 0.2623, 0.4246, 0.7244], ["O", 0.6561, 0.8424, 0.9553], ["O", 0.8432, 0.693, 0.6526]]}, "structure_after_r2scan": {"lattice_angstrom": [[9.567, 5.524, 0.0], [-9.567, 5.524, 0.0], [0.0, 0.0, 45.796]], "sites_fractional": [["Ga", 0.9967, 0.4977, 0.6096], ["Ga", 0.1617, 0.8324, 0.6112], ["Ga", 0.9964, 0.9977, 0.6167], ["Ga", 0.1775, 0.3444, 0.6185], ["Ga", 0.3305, 0.6715, 0.6115], ["Ga", 0.3338, 0.1672, 0.6071], ["Ga", 0.5018, 0.501, 0.6142], ["Ga", 0.6671, 0.8314, 0.6106], ["Ga", 0.5054, 0.9995, 0.6113], ["Ga", 0.6689, 0.331, 0.6126], ["Ga", 0.8333, 0.6671, 0.6133], ["Ga", 0.8322, 0.163, 0.6142], ["N", 0.163, 0.6672, 0.5967], ["N", 0.3346, 0.9996, 0.5993], ["N", 0.166, 0.1697, 0.6017], ["N", 0.3363, 0.5044, 0.5996], ["N", 0.5007, 0.8325, 0.5969], ["N", 0.502, 0.3331, 0.5989], ["N", 0.6667, 0.6637, 0.5986], ["N", 0.8351, 0.0001, 0.5991], ["N", 0.6709, 0.167, 0.5977], ["N", 0.8299, 0.4997, 0.5983], ["N", 0.9976, 0.8366, 0.5983], ["N", 0.0038, 0.3301, 0.6009], ["Ga", 0.1666, 0.6669, 0.5551], ["Ga", 0.3337, 0.9987, 0.5555], ["Ga", 0.1639, 0.1671, 0.5569], ["Ga", 0.3335, 0.5003, 0.5569], ["Ga", 0.5001, 0.8328, 0.5553], ["Ga", 0.502, 0.3351, 0.5557], ["Ga", 0.6667, 0.666, 0.5562], ["Ga", 0.834, 0.0004, 0.5565], ["Ga", 0.6681, 0.1669, 0.5558], ["Ga", 0.8326, 0.5006, 0.5559], ["Ga", 0.9988, 0.834, 0.5562], ["Ga", 0.0009, 0.3318, 0.5571], ["N", 0.0, 0.5, 0.542], ["N", 0.1667, 0.8333, 0.542], ["N", 0.0, 0.0, 0.542], ["N", 0.1667, 0.3333, 0.542], ["N", 0.3333, 0.6667, 0.542], ["N", 0.3333, 0.1667, 0.542], ["N", 0.5, 0.5, 0.542], ["N", 0.6667, 0.8333, 0.542], ["N", 0.5, 0.0, 0.542], ["N", 0.6667, 0.3333, 0.542], ["N", 0.8333, 0.6667, 0.542], ["N", 0.8333, 0.1667, 0.542], ["Ga", 0.0, 0.5, 0.4992], ["Ga", 0.1667, 0.8333, 0.4992], ["Ga", 0.0, 0.0, 0.4992], ["Ga", 0.1667, 0.3333, 0.4992], ["Ga", 0.3333, 0.6667, 0.4992], ["Ga", 0.3333, 0.1667, 0.4992], ["Ga", 0.5, 0.5, 0.4992], ["Ga", 0.6667, 0.8333, 0.4992], ["Ga", 0.5, 0.0, 0.4992], ["Ga", 0.6667, 0.3333, 0.4992], ["Ga", 0.8333, 0.6667, 0.4992], ["Ga", 0.8333, 0.1667, 0.4992], ["N", 0.1667, 0.6667, 0.4853], ["N", 0.3333, 1.0, 0.4853], ["N", 0.1667, 0.1667, 0.4853], ["N", 0.3333, 0.5, 0.4853], ["N", 0.5, 0.8333, 0.4853], ["N", 0.5, 0.3333, 0.4853], ["N", 0.6667, 0.6667, 0.4853], ["N", 0.8333, 1.0, 0.4853], ["N", 0.6667, 0.1667, 0.4853], ["N", 0.8333, 0.5, 0.4853], ["N", 0.0, 0.8333, 0.4853], ["N", 1.0, 0.3333, 0.4853], ["Ga", 0.1667, 0.6667, 0.4425], ["Ga", 0.3333, 1.0, 0.4425], ["Ga", 0.1667, 0.1667, 0.4425], ["Ga", 0.3333, 0.5, 0.4425], ["Ga", 0.5, 0.8333, 0.4425], ["Ga", 0.5, 0.3333, 0.4425], ["Ga", 0.6667, 0.6667, 0.4425], ["Ga", 0.8333, 1.0, 0.4425], ["Ga", 0.6667, 0.1667, 0.4425], ["Ga", 0.8333, 0.5, 0.4425], ["Ga", 0.0, 0.8333, 0.4425], ["Ga", 1.0, 0.3333, 0.4425], ["N", 0.0, 0.5, 0.4286], ["N", 0.1667, 0.8333, 0.4286], ["N", 0.0, 0.0, 0.4286], ["N", 0.1667, 0.3333, 0.4286], ["N", 0.3333, 0.6667, 0.4286], ["N", 0.3333, 0.1667, 0.4286], ["N", 0.5, 0.5, 0.4286], ["N", 0.6667, 0.8333, 0.4286], ["N", 0.5, 0.0, 0.4286], ["N", 0.6667, 0.3333, 0.4286], ["N", 0.8333, 0.6667, 0.4286], ["N", 0.8333, 0.1667, 0.4286], ["Ga", 0.0, 0.5, 0.3858], ["Ga", 0.1667, 0.8333, 0.3858], ["Ga", 0.0, 0.0, 0.3858], ["Ga", 0.1667, 0.3333, 0.3858], ["Ga", 0.3333, 0.6667, 0.3858], ["Ga", 0.3333, 0.1667, 0.3858], ["Ga", 0.5, 0.5, 0.3858], ["Ga", 0.6667, 0.8333, 0.3858], ["Ga", 0.5, 0.0, 0.3858], ["Ga", 0.6667, 0.3333, 0.3858], ["Ga", 0.8333, 0.6667, 0.3858], ["Ga", 0.8333, 0.1667, 0.3858], ["N", 0.1667, 0.6667, 0.3718], ["N", 0.3333, 1.0, 0.3718], ["N", 0.1667, 0.1667, 0.3718], ["N", 0.3333, 0.5, 0.3718], ["N", 0.5, 0.8333, 0.3718], ["N", 0.5, 0.3333, 0.3718], ["N", 0.6667, 0.6667, 0.3718], ["N", 0.8333, 1.0, 0.3718], ["N", 0.6667, 0.1667, 0.3718], ["N", 0.8333, 0.5, 0.3718], ["N", 0.0, 0.8333, 0.3718], ["N", 1.0, 0.3333, 0.3718], ["H", 0.3333, 1.0, 0.3496], ["H", 0.1667, 0.1667, 0.3496], ["H", 0.3333, 0.5, 0.3496], ["H", 0.5, 0.8333, 0.3496], ["H", 0.6667, 0.6667, 0.3496], ["H", 0.6667, 0.1667, 0.3496], ["H", 0.8333, 0.5, 0.3496], ["H", 0.0, 0.8333, 0.3496], ["H", 1.0, 0.3333, 0.3496], ["Ga", 0.9992, 0.4988, 0.0023], ["Ga", 0.1703, 0.838, 0.0038], ["Ga", 0.9986, 0.9976, 0.0016], ["Ga", 0.1623, 0.3293, 0.0005], ["Ga", 0.3322, 0.6663, 0.0005], ["Ga", 0.3306, 0.169, 0.9994], ["Ga", 0.5004, 0.5016, 0.9986], ["Ga", 0.6666, 0.8339, 0.9986], ["Ga", 0.5009, 0.9996, 0.9979], ["Ga", 0.6632, 0.3327, 0.9991], ["Ga", 0.8401, 0.6646, 0.9982], ["Ga", 0.8306, 0.167, 0.9998], ["N", 0.1673, 0.6674, 0.015], ["N", 0.3405, 0.0082, 0.0145], ["N", 0.1641, 0.1652, 0.0151], ["N", 0.3316, 0.4982, 0.013], ["N", 0.5011, 0.8327, 0.0138], ["N", 0.4986, 0.3359, 0.0131], ["N", 0.6719, 0.6687, 0.0119], ["N", 0.831, 0.9987, 0.0135], ["N", 0.6636, 0.167, 0.0135], ["N", 0.8298, 0.4963, 0.0142], ["N", 0.9997, 0.8318, 0.0147], ["N", 0.9978, 0.3307, 0.0149], ["Ga", 0.1671, 0.6664, 0.0573], ["Ga", 0.3361, 0.0026, 0.0567], ["Ga", 0.1667, 0.1666, 0.057], ["Ga", 0.3331, 0.4996, 0.0562], ["Ga", 0.5006, 0.8339, 0.0563], ["Ga", 0.4998, 0.3337, 0.056], ["Ga", 0.6679, 0.6674, 0.0555], ["Ga", 0.8326, 0.9998, 0.0563], ["Ga", 0.6658, 0.1667, 0.0561], ["Ga", 0.8322, 0.4993, 0.0566], ["Ga", 0.9992, 0.8327, 0.057], ["Ga", 0.9996, 0.3324, 0.057], ["N", 0.0, 0.5, 0.0707], ["N", 0.1667, 0.8333, 0.0707], ["N", 0.0, 0.0, 0.0707], ["N", 0.1667, 0.3333, 0.0707], ["N", 0.3333, 0.6667, 0.0707], ["N", 0.3333, 0.1667, 0.0707], ["N", 0.5, 0.5, 0.0707], ["N", 0.6667, 0.8333, 0.0707], ["N", 0.5, 0.0, 0.0707], ["N", 0.6667, 0.3333, 0.0707], ["N", 0.8333, 0.6667, 0.0707], ["N", 0.8333, 0.1667, 0.0707], ["Ga", 0.0, 0.5, 0.1134], ["Ga", 0.1667, 0.8333, 0.1134], ["Ga", 0.0, 0.0, 0.1134], ["Ga", 0.1667, 0.3333, 0.1134], ["Ga", 0.3333, 0.6667, 0.1134], ["Ga", 0.3333, 0.1667, 0.1134], ["Ga", 0.5, 0.5, 0.1134], ["Ga", 0.6667, 0.8333, 0.1134], ["Ga", 0.5, 0.0, 0.1134], ["Ga", 0.6667, 0.3333, 0.1134], ["Ga", 0.8333, 0.6667, 0.1134], ["Ga", 0.8333, 0.1667, 0.1134], ["N", 0.1667, 0.6667, 0.1274], ["N", 0.3333, 1.0, 0.1274], ["N", 0.1667, 0.1667, 0.1274], ["N", 0.3333, 0.5, 0.1274], ["N", 0.5, 0.8333, 0.1274], ["N", 0.5, 0.3333, 0.1274], ["N", 0.6667, 0.6667, 0.1274], ["N", 0.8333, 1.0, 0.1274], ["N", 0.6667, 0.1667, 0.1274], ["N", 0.8333, 0.5, 0.1274], ["N", 0.0, 0.8333, 0.1274], ["N", 1.0, 0.3333, 0.1274], ["Ga", 0.1667, 0.6667, 0.1701], ["Ga", 0.3333, 1.0, 0.1701], ["Ga", 0.1667, 0.1667, 0.1701], ["Ga", 0.3333, 0.5, 0.1701], ["Ga", 0.5, 0.8333, 0.1701], ["Ga", 0.5, 0.3333, 0.1701], ["Ga", 0.6667, 0.6667, 0.1701], ["Ga", 0.8333, 1.0, 0.1701], ["Ga", 0.6667, 0.1667, 0.1701], ["Ga", 0.8333, 0.5, 0.1701], ["Ga", 0.0, 0.8333, 0.1701], ["Ga", 1.0, 0.3333, 0.1701], ["N", 0.0, 0.5, 0.1841], ["N", 0.1667, 0.8333, 0.1841], ["N", 0.0, 0.0, 0.1841], ["N", 0.1667, 0.3333, 0.1841], ["N", 0.3333, 0.6667, 0.1841], ["N", 0.3333, 0.1667, 0.1841], ["N", 0.5, 0.5, 0.1841], ["N", 0.6667, 0.8333, 0.1841], ["N", 0.5, 0.0, 0.1841], ["N", 0.6667, 0.3333, 0.1841], ["N", 0.8333, 0.6667, 0.1841], ["N", 0.8333, 0.1667, 0.1841], ["Ga", 0.0, 0.5, 0.2268], ["Ga", 0.1667, 0.8333, 0.2268], ["Ga", 0.0, 0.0, 0.2268], ["Ga", 0.1667, 0.3333, 0.2268], ["Ga", 0.3333, 0.6667, 0.2268], ["Ga", 0.3333, 0.1667, 0.2268], ["Ga", 0.5, 0.5, 0.2268], ["Ga", 0.6667, 0.8333, 0.2268], ["Ga", 0.5, 0.0, 0.2268], ["Ga", 0.6667, 0.3333, 0.2268], ["Ga", 0.8333, 0.6667, 0.2268], ["Ga", 0.8333, 0.1667, 0.2268], ["N", 0.1667, 0.6667, 0.2408], ["N", 0.3333, 1.0, 0.2408], ["N", 0.1667, 0.1667, 0.2408], ["N", 0.3333, 0.5, 0.2408], ["N", 0.5, 0.8333, 0.2408], ["N", 0.5, 0.3333, 0.2408], ["N", 0.6667, 0.6667, 0.2408], ["N", 0.8333, 1.0, 0.2408], ["N", 0.6667, 0.1667, 0.2408], ["N", 0.8333, 0.5, 0.2408], ["N", 0.0, 0.8333, 0.2408], ["N", 1.0, 0.3333, 0.2408], ["H", 0.3333, 1.0, 0.2631], ["H", 0.1667, 0.1667, 0.2631], ["H", 0.3333, 0.5, 0.2631], ["H", 0.5, 0.8333, 0.2631], ["H", 0.6667, 0.6667, 0.2631], ["H", 0.6667, 0.1667, 0.2631], ["H", 0.8333, 0.5, 0.2631], ["H", 0.0, 0.8333, 0.2631], ["H", 1.0, 0.3333, 0.2631], ["Ta", 0.5009, 0.808, 0.6711], ["O", 0.4444, 0.6421, 0.6917], ["O", 0.7188, 0.7794, 0.8525], ["O", 0.6862, 0.8169, 0.7602], ["Ta", 0.0424, 0.1877, 0.8744], ["O", 0.0686, 0.7347, 0.699], ["O", 0.85, 0.6051, 0.818], ["Ta", 0.675, 0.0176, 0.9352], ["Ta", 0.6712, 0.4327, 0.8135], ["O", 0.605, 0.4951, 0.7837], ["O", 0.0537, 0.5631, 0.8148], ["O", 0.7681, 0.244, 0.708], ["O", 0.6484, 0.8156, 0.6506], ["O", 0.1372, 0.5445, 0.7011], ["O", 0.923, 0.0584, 0.8451], ["N", 0.2561, 0.3171, 0.8963], ["Ti", 0.8956, 0.0647, 0.6817], ["O", 0.29, 0.5536, 0.8509], ["O", 0.459, 0.0391, 0.7917], ["O", 0.342, 0.6856, 0.9599], ["O", 0.6401, 0.3344, 0.9585], ["O", 0.678, 0.299, 0.6514], ["O", 0.4829, 0.1198, 0.6909], ["N", 0.1126, 0.7164, 0.7617], ["O", 0.242, 0.1341, 0.7952], ["O", 0.1852, 0.1759, 0.8477], ["Ta", 0.7612, 0.6596, 0.8749], ["O", 0.3736, 0.9178, 0.9024], ["Ti", 0.3496, 0.0832, 0.8161], ["O", 0.1904, 0.739, 0.8584], ["O", 0.6501, 0.4953, 0.8533], ["O", 0.9999, 0.5128, 0.6492], ["O", 0.1242, 0.2946, 0.9607], ["Ti", 0.9756, 0.8192, 0.6741], ["Ta", 0.7662, 0.3029, 0.7482], ["O", 0.5017, 0.2569, 0.8233], ["Ta", 0.1376, 0.6542, 0.6702], ["O", 0.9619, 0.775, 0.8759], ["Ti", 0.8671, 0.8892, 0.7487], ["O", 0.6751, 0.6831, 0.9077], ["O", 0.8883, 0.6523, 0.96], ["Ta", 0.315, 0.8214, 0.9405], ["N", 0.3184, 0.718, 0.6511], ["Ta", 0.6734, 0.9267, 0.8502], ["N", 0.0842, 0.291, 0.8036], ["N", 0.8149, 0.1576, 0.9587], ["O", 0.298, 0.185, 0.9605], ["Ta", 0.0216, 0.7385, 0.8008], ["O", 0.4319, 0.8306, 0.7523], ["O", 0.5658, 0.9408, 0.7019], ["Ta", 0.3846, 0.4428, 0.6857], ["Ta", 0.4061, 0.1662, 0.7202], ["Ta", 0.2973, 0.7034, 0.83], ["N", 0.9808, 0.1584, 0.9147], ["Ta", 0.3132, 0.1831, 0.8801], ["O", 0.5021, 0.4734, 0.6533], ["Ti", 0.9834, 0.3082, 0.9371], ["O", 0.508, 0.5326, 0.9587], ["O", 0.2313, 0.3862, 0.6574], ["N", 0.3251, 0.0304, 0.8576], ["N", 0.5064, 0.9756, 0.956], ["O", 0.6297, 0.1078, 0.8489], ["Ta", 0.0654, 0.1115, 0.8092], ["O", 0.5374, 0.9947, 0.6501], ["Ta", 0.6711, 0.3342, 0.9191], ["Ti", 0.3014, 0.8697, 0.7657], ["O", 0.2834, 0.5993, 0.7925], ["Ti", 0.6343, 0.4754, 0.7435], ["O", 0.2189, 0.8692, 0.9653], ["O", 0.7814, 0.5263, 0.9057], ["O", 0.9724, 0.0332, 0.7722], ["O", 0.7247, 0.0138, 0.8115], ["N", 0.4823, 0.827, 0.8402], ["Ti", 0.505, 0.0748, 0.8787], ["O", 0.1256, 0.4759, 0.9174], ["N", 0.8189, 0.507, 0.7383], ["O", 0.2411, 0.8416, 0.8065], ["O", 0.6705, 0.9486, 0.8929], ["O", 0.6476, 0.1496, 0.9102], ["N", 0.1772, 0.0377, 0.9051], ["O", 0.0063, 0.4876, 0.9629], ["O", 0.8041, 0.976, 0.7173], ["Ti", 0.9705, 0.6898, 0.7355], ["O", 0.9905, 0.3819, 0.7523], ["Ti", 0.5477, 0.6704, 0.9345], ["O", 0.0072, 0.9923, 0.9613], ["Ta", 0.2507, 0.4869, 0.8901], ["O", 0.546, 0.493, 0.7131], ["N", 0.7514, 0.3234, 0.7942], ["Ti", 0.9536, 0.5772, 0.9346], ["O", 0.8152, 0.1361, 0.6553], ["O", 0.1325, 0.8233, 0.6509], ["N", 0.9811, 0.9848, 0.6585], ["O", 0.9087, 0.7601, 0.7683], ["O", 0.0268, 0.2174, 0.6979], ["Ta", 0.0961, 0.4571, 0.7897], ["Ta", 0.6249, 0.9313, 0.7416], ["O", 0.8634, 0.3731, 0.9202], ["Ti", 0.6491, 0.1241, 0.8041], ["N", 0.57, 0.2816, 0.7431], ["Ta", 0.1351, 0.1339, 0.9385], ["O", 0.0561, 0.352, 0.867], ["O", 0.2922, 0.998, 0.7407], ["O", 0.9191, 0.8207, 0.7147], ["N", 0.5037, 0.2462, 0.8928], ["O", 0.4113, 0.6396, 0.9075], ["N", 0.1225, 0.7272, 0.9177], ["N", 0.689, 0.1029, 0.7605], ["O", 0.0412, 0.9, 0.8164], ["Ta", 0.156, 0.8486, 0.8853], ["O", 0.3221, 0.2465, 0.6981], ["Ti", 0.0952, 0.3803, 0.7182], ["Ti", 0.6581, 0.1637, 0.6743], ["O", 0.2626, 0.4187, 0.7245], ["O", 0.6584, 0.8398, 0.956], ["O", 0.8446, 0.6833, 0.6533]]}, "definitions": "The barrier for holes is the channel's valence edge less the insulator's, and that for electrons is the insulator's conduction edge less the channel's. By our own rule, the glass's valence edge passes over one filled level for every 20 anions, which in oxides usually puts it 0.2 to 0.7 eV under the highest, and with nitrogen can put it further. Its conduction edge passes over up to as many empty levels that are spread over fewer than ten atoms.", "run_times": ["r²SCAN and HSE06 on the channel's crystal (4 atoms): 11 s on 16 vCPUs (Intel Xeon).", "melt, quench and vibrations of the glass with PET-MAD, 6 runs (102 atoms): 1,870 to 2,064 s each on 4 vCPUs (AMD EPYC).", "r²SCAN relaxation of the glass in the DFT code, 6 runs (102 atoms): 342 to 1,065 s each on 16 vCPUs (Intel Xeon).", "levels of the glass in the DFT code, once with HSE06 and twice with dielectric-dependent PBE0, 6 runs (102 atoms): 423 to 748 s each on 16 vCPUs (Intel Xeon).", "melt and quench of the insulator on the channel with PET-MAD, 10 runs (284 atoms): 1,243 to 2,596 s each on 16 vCPUs (AMD EPYC).", "r²SCAN relaxation of the stack in the DFT code, 10 runs (374 atoms): 586 to 868 s each on 16 vCPUs (Intel Xeon)."]}